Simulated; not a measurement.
{"step": "SiI2* → SiI* + I*", "face": "hexagonal MoSi₂(10-11)", "about": "Part of a network of reactions for the thermal atomic layer deposition of MoSi2 on itself. The slab was cut from the crystal at rev-vdW-DF2's lattice (a = 4.612, c = 6.600 Å), and is 6.8 Å thick, with its lowest 45% of atoms held and Si outermost. In rev-vdW-DF2 it had the lowest surface energy, by only 0.7%, of 24 endings of 6 low-index faces that aren't polar, each in its smallest cell, at chemical potentials midway between those of the film's equilibria with its two neighbouring solids. In rev-vdW-DF2's tests of this slab with Cl, CO and an adatom, a finer k-mesh than the energies' moved an energy of adsorption by up to 0.02 eV (1.5%), a wider cell (where the site was the same) by 0.02 eV (1.3%), and more held layers by 0.03 eV (2.0%), where the percentages are of those energies' mean size. The solid MoSi2 of a cycle's reactions is the usual form, against which this one's static energy is +0.028 eV an atom in rev-vdW-DF2. The film is taken to be this form of the crystal, though it may grow in another, or be amorphous.", "method": "Plane-wave PAW DFT in our DFT code. rev-vdW-DF2 made the structures and vibrations, from starts that learned potentials proposed, and r²SCAN+rVV10, optB88-vdW and RPBE are single points on those structures. optB88-vdW is close kin to rev-vdW-DF2, so their agreement shows little, and RPBE has no dispersion, so it binds large fragments too weakly. A star marks what is adsorbed. Each fragment is alone in its cell on a clean face, where a film that grows is crowded and rough. Energies are electronic, with no zero-point energy unless they say so. The slab is Mo18Si42, with its lowest 27 atoms held, in a cell of 1.07 nm² by 22.5 Å, with a dipole correction. Its k-mesh is 2×2 shifted for structures and 3×3 for energies, which are extrapolated from a Gaussian smearing of 0.2 eV. Each energy had a search for lower electronic states. rev-vdW-DF2's also tested for a magnet, and the other methods have spin only where it found one. Wavenumbers are with the slab held still, so by the reduced mass the stretch of a bond to one of its atoms is too low, by up to about half where that atom is much the lighter. Reactants and products are each at their lowest found, and apart, from runs that aren't among those timed here. Free molecules and solids were relaxed in rev-vdW-DF2 too, in cells and meshes of their own, and each method has one cutoff for them and the slab. Atoms count as bonded within 1.22 times the sum of their covalent radii plus 0.1 Å, and hollows of different stacking aren't told apart.", "search": "The learned potential PET-MAD began 18 scans and 40 guesses with the bonds half made, and refined the lowest, which it also tried at 24 other places. Another learned potential climbed from 32 copies of the lowest tops. DFT tried 4 of the lowest paths, and a lower one may exist. Moves between sites and conformers are taken to be faster than the step. One calculator jumped between all these structures, which is the likely cause of any warning on its trajectory's energy.", "known_errors": ["Against 15 barriers of small molecules on Ru, Rh, Ir and NiAl, derived from measurements (three are those of functionals that match molecular beams, one of them RPBE), the mean absolute error was 0.41 eV (46% of the mean size) in rev-vdW-DF2, 0.50 (55%) in r²SCAN+rVV10, 0.35 (39%) in optB88-vdW and 0.16 (18%) in RPBE. On average rev-vdW-DF2 put the 7 from the gas 0.56 eV (77%) too low, the 5 splittings on the surface 0.29 eV (31%) too low and the 3 recombinations 0.28 eV (22%) too high. In rev-vdW-DF2, 29 differences between them of over 0.2 eV (0.87 on average) were 58% off, and 86% had the right sign. So rev-vdW-DF2 missed our pass mark (0.2 eV and 25%, with differences under 50% off and 85% right in sign). RPBE met it. Trends between faces are barely tested. No measured case had a halogen, a precursor or a large ligand, or was on Mo or a silicide.", "A random 162 steps were searched again on PET-MAD alone, about three times as hard and from another seed. In rev-vdW-DF2 its top was over 0.1 eV lower (about 14% of a typical barrier) in 24, and that much higher in 11. Only 10 of the lower ones were converged saddles that lead to the products, and those were at most 0.5 eV lower.", "As a test of the program alone, VASP made r²SCAN+rVV10 single points on the same structures for 1099 steps of smaller fragments without spin. Its barriers differed from our DFT code's by a mean 0.004 eV (0.6% of their mean size), and by at most 0.03."], "outcome": "The top is a saddle that was converged on DFT's forces, with a negative curvature along its mode. DFT relaxations from its two sides gave the structures before and after it. Those could stop at 0.05 eV/Å, so either may be a shelf and no true minimum.", "top_above_the_reactants_eV": {"rev-vdW-DF2": 0.06, "r²SCAN+rVV10": 0.16, "optB88-vdW": 0.18, "RPBE": 0.06, "range": "0.12 eV, 104% of their mean size (0.12 eV without RPBE)"}, "top_above_the_free_molecule_eV": {"rev-vdW-DF2": -2.63, "r²SCAN+rVV10": -2.86, "optB88-vdW": -2.47, "RPBE": -1.58, "range": "1.28 eV, 54% of their mean size (0.39 eV without RPBE)", "signs": "agree"}, "reaction_energy_eV": {"rev-vdW-DF2": -0.61, "r²SCAN+rVV10": -0.72, "optB88-vdW": -0.51, "RPBE": -0.61, "range": "0.21 eV, 34% of their mean size (0.21 eV without RPBE)", "signs": "agree"}, "rates": {"about": "By transition-state theory, at kT/h over the highest in free energy of the top and the two sides, with no tunnelling, diffusion or count of equivalent paths. Where two fragments meet, a constant is per site, and is to be multiplied by both coverages. The adsorbate's atoms vibrate harmonically on a rigid slab, with imaginary modes and those under 50 cm⁻¹ raised to that, which understates the entropy of what is loosely bound.", "°C": [200, 300, 400], "forward": {"rev-vdW-DF2_zero_point_change_to_the_top_eV": -0.01, "rev-vdW-DF2_prefactor_over_the_top_at_300_°C_per_s": "2.2e+12", "log10_rate_constant_per_s": {"rev-vdW-DF2": [11.8, 11.9, 12.0], "r²SCAN+rVV10": [10.8, 11.1, 11.3], "optB88-vdW": [10.5, 10.9, 11.1], "RPBE": [11.9, 12.0, 12.0], "range": [1.4, 1.1, 0.9], "range_without_RPBE": [1.3, 1.0, 0.9]}}, "backward": {"rev-vdW-DF2_zero_point_change_to_the_top_eV": -0.01, "rev-vdW-DF2_prefactor_over_the_top_at_300_°C_per_s": "2.7e+12", "log10_rate_constant_per_s": {"rev-vdW-DF2": [5.3, 6.6, 7.5], "r²SCAN+rVV10": [3.2, 4.8, 5.9], "optB88-vdW": [5.2, 6.4, 7.3], "RPBE": [5.5, 6.7, 7.6], "range": [2.3, 1.9, 1.7], "range_without_RPBE": [2.1, 1.8, 1.6]}}, "from_the_gas": {"about": "Of an ideal gas that is trapped at every collision, and then either leaves or takes this step, on 15 sites a nm².", "collisions_per_site_and_s_at_10_Pa": [4800.0, 4400.0, 4000.0], "log10_chance_per_collision": {"rev-vdW-DF2": [0.0, 0.0, 0.0], "r²SCAN+rVV10": [0.0, 0.0, 0.0], "optB88-vdW": [0.0, 0.0, 0.0], "RPBE": [0.0, 0.0, 0.0], "range": [0.0, 0.0, 0.0], "range_without_RPBE": [0.0, 0.0, 0.0]}}}, "in_rev-vdW-DF2": {"apart": {"SiI2*": "I to 1 Si; Si to 1 Mo and 1 Si", "I*": "I to 1 Mo and 1 Si", "SiI*": "Si to 2 Mo and 3 Si"}, "along_the_path": {"before": {"eV_against_the_top_on_the_structures_mesh": -0.01, "parting_I1–Si2_Å": 2.62, "bonded": "I to 1 Si (×2); Si to 2 Mo and 3 Si"}, "top": {"eV_against_the_top_on_the_structures_mesh": 0.0, "parting_I1–Si2_Å": 2.83, "bonded": "I to 1 Si; Si to 2 Mo and 3 Si"}, "after": {"eV_against_the_top_on_the_structures_mesh": -0.18, "parting_I1–Si2_Å": 3.97, "bonded": "I to 1 Si; Si to 2 Mo and 3 Si"}}, "at_the_top": {"bonds_to_the_slab_Å": {"I1–Si(s)": [2.75], "Si2–Mo(s)": [2.54, 2.55], "Si2–Si(s)": [2.68, 2.78, 2.86]}, "own_bonds_Å": {"I1–Si2": 2.83, "Si2–I3": 2.59}, "bader_charge_e": -0.32, "bader_charges_e": {"I1": -0.32, "Si2": 0.35, "I3": -0.35}, "work_function_eV": {"clean": 5.07, "with_it": 4.98}, "d_band_centre_of_the_bonded_atoms_when_clean_eV": -0.19, "largest_move_of_a_slab_atom_Å": 0.21, "wavenumbers_cm-1": "8i 35 47 62 85 99 184 227 334", "structure_Å": "I1 0.00 0.00 2.21; Si2 -1.96 -1.22 0.57; I3 -2.78 -2.74 2.50; Si(s) 0.11 0.06 -0.55; Mo(s) -0.97 -2.23 -1.55; Mo(s) -2.39 0.59 -1.17; Si(s) -3.11 -3.56 -0.61; Si(s) -4.65 -0.78 -0.01"}}, "notes": ["No barrier was sought between the gas and its adsorbed state."], "notes_on_the_results": {"doubts": ["SiI2* moves an atom of the slab by 0.87 Å, so it doesn't simply lie on the face as that was cut.", "I* moves an atom of the slab by 0.85 Å, so it doesn't simply lie on the face as that was cut."]}, "run_times": ["a search for a fragment's poses with the learned potential PET-MAD (63 atoms): 258 s on 16 vCPUs (AMD EPYC).", "a search for a step's saddles with the learned potential PET-MAD (63 atoms): 493 s on 16 vCPUs (Intel Xeon).", "rev-vdW-DF2 search for a saddle and its ends in our DFT code, with the learned potential PET-MAD choosing the steps, 2 runs (63 atoms): 220 to 1,463 s each on 16 vCPUs (AMD EPYC, Intel Xeon).", "rev-vdW-DF2 relaxation of a slab in our DFT code (60 atoms): 35 s on 16 vCPUs (Intel Xeon).", "rev-vdW-DF2 single point on a slab in our DFT code, with a search for lower electronic states, 3 runs (60 to 63 atoms): 17 to 202 s each on 16 vCPUs (AMD EPYC).", "r²SCAN+rVV10 single point on a slab in our DFT code, with a search for lower electronic states, 2 runs (60 to 63 atoms): 61 to 108 s each on 16 vCPUs (AMD EPYC, Intel Xeon).", "optB88-vdW single point on a slab in our DFT code, with a search for lower electronic states, 2 runs (60 to 63 atoms): 41 to 101 s each on 16 vCPUs (Intel Xeon).", "RPBE single point on a slab in our DFT code, with a search for lower electronic states, 2 runs (60 to 63 atoms): 26 to 34 s each on 16 vCPUs (Intel Xeon).", "searches for saddles and their ends with a learned potential, and not DFT (63 atoms): 17 s on one shared H100.", "rev-vdW-DF2 force constants of an adsorbate by finite differences in our DFT code (63 atoms): 453 s on 16 vCPUs (Intel Xeon)."]}